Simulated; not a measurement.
{"formula": "LiBeN", "space_group": "P2_1/c", "property": "point defect", "of": {"defect": "Co on Li's site"}, "method": {"name": "HSE06 supercell at one k-point, with the atoms held where r²SCAN left them after a search in PBEsol, and corrected for its size", "program": "VASP 6.6.1, with our DFT code for the band gap and the permittivities, and pydefect 0.10.1 for the correction", "known_error": "Twelve levels of V to Ni in five semiconductors, none an oxide or halide, lay 0.2 eV too near the valence band on average and up to 0.75."}, "notes": ["Charges from +4 to −2 were calculated, in a supercell of 96 atoms whose images lie 9.8 Å apart. There, at one mean-value k-point, away from Γ, VASP relaxed 38 defect structures with PBEsol, and then, with r²SCAN, the best at each charge that the defect held. A relaxation stops, often at its first step in the second functional, once it is predicted to gain under 4 meV more in the first or 8 meV in the second, and that gain is counted. One that runs out of steps may have up to 50 meV left. The size correction (after Kumagai and Oba) uses a static permittivity of 7.2 to 10.4 by axis.", "VASP then ran HSE06 on four of the defect's structures and on the perfect cell, with the atoms held. Those are the states that were stable in r²SCAN or might become so, with any other spin that lay lowest in PBEsol but that neither of the two could hold, and the hybrid hasn't tested any other charge. The valence-band top is the perfect cell's highest level, moved by r²SCAN's step from its k-point to the true top, and the gap of 3.9 eV is HSE06's by our DFT code.", "Where Co has a partly filled d or f shell, its levels are less sure, since its structures and spins come from semilocal functionals, and a hybrid too can misplace such a shell.", "Only the nearest neighbours are listed, so longer bonds may be left out.", "The remaining notes are on the crystal's structure and ground state.", "The gap in r²SCAN is typically 20 to 30% too narrow, by our tests."], "caution": "Some of these results are doubtful; see the notes after them.", "structure": {"cell": {"a": 4.518, "b": 4.722, "c": 5.777, "beta": 125.09}, "sites": [["Li", "4e", 0.1763, 0.042, 0.4119], ["Be", "4e", 0.4189, 0.6073, 0.6071], ["N", "4e", 0.3482, 0.6958, 0.3001]], "relaxed_in": "r²SCAN", "starting_structure": "a measured one from the Crystallography Open Database"}, "values": {"host_band_gap_eV": 3.9, "stable_charges": [1, 0, -1], "transition_levels": [{"charges": "+1/0", "above_valence_band_eV": 2.17, "below_conduction_band_eV": 1.73}, {"charges": "0/-1", "above_valence_band_eV": 3.86, "below_conduction_band_eV": 0.04}]}, "ground_state": {"method": "r²SCAN", "program": "our DFT code", "energy_above_hull_meV_per_atom": 0, "magnetic_order": "none"}, "notes_on_the_results": {"notes": ["As the Fermi level rises through the gap, the defect's charge goes from +1 to 0, then −1. (+1/0) lies 2.17 eV above the valence-band top and 1.73 eV below the conduction-band bottom. (0/−1) lies 3.86 eV above the valence-band top and 0.04 eV below the conduction-band bottom.", "Counting from the valence-band top, the study from r²SCAN's energies, in the same gap, has (+2/+1) at 0.48 eV; (+1/0) at 2.09 eV; (0/−1) at 3.69 eV.", "At a charge of +1, with three unpaired electrons and 89% of the atoms' spin on one Co, it has 4 N at 1.99 to 2.21 Å, 3 Be at 2.33 to 2.53 Å and 2 Li at 2.44 to 2.59 Å, where Li had 4 N at 2.07 to 2.21 Å, 3 Be at 2.29 to 2.52 Å and 2 Li at 2.37 to 2.52 Å. At a charge of 0, with two unpaired electrons and 95% of the atoms' spin on one Co, it has 4 N at 1.93 to 2.31 Å, 3 Be at 2.34 to 2.53 Å and 1 Li at 2.35 Å, where Li had 4 N at 2.07 to 2.21 Å, 3 Be at 2.29 to 2.52 Å and 2 Li at 2.37 to 2.52 Å (of which 1 Li is now 2.73 Å away), and lies 0.3 Å off the site. At a charge of −1, with one unpaired electron and 84% of the atoms' spin on one Co, it has 2 N at 1.96 to 1.99 Å, 4 Be at 2.17 to 2.66 Å and 1 Li at 2.41 Å, where Li had 4 N at 2.07 to 2.21 Å, 3 Be at 2.29 to 2.52 Å and 2 Li at 2.37 to 2.52 Å (of which 1 Li is now 2.75 Å away, 1 Be is now 2.72 Å away and 2 N are now 2.54 to 2.71 Å away), and lies 0.5 Å off the site.", "The level (0/−1) lies so near the conduction-band bottom that the charge −1 may not be stable. HSE06 often makes so wide a gap too narrow, by a few tenths of an eV or, in the widest, by over 2 eV, so levels may lie further from one edge or both than is given, and one just inside the true gap may be missed.", "The remaining notes are on the crystal's structure and ground state.", "Only estimates put some other structures of this formula higher, so one may still be lower. They rest partly on a stored DFT result in our DFT code's r²SCAN+rVV10, shifted by a fit to the scale of our DFT code's r²SCAN, and partly on structures that a learned potential relaxed, and DFT didn't."]}, "run_times": {"this_property": ["Our DFT code, r²SCAN single point (12 atoms, 90 k-points): 7 s on 4 vCPUs (AMD EPYC).", "Our DFT code, HSE06 single point with band energies (12 atoms, 48 k-points, bands at 1 k-point): 16 s on 16 vCPUs (AMD EPYC).", "Our DFT code, r²SCAN single point with band energies (12 atoms, 180 k-points, bands at 4 k-points): 7 s on 4 vCPUs (AMD EPYC).", "Our DFT code, r²SCAN DFPT Γ-point phonons, permittivity and Born charges with their ground state (12 atoms, 90 k-points, further k-points of its own for the field's response): 19 s on 16 vCPUs (AMD EPYC).", "pydefect, finite-size charge corrections, 42 runs: 1 to 4 s each on 4 vCPUs, summing to 98 s.", "Its runs, timed or not, include those on the perfect crystal, and the semilocal search for the defect's structures."]}}